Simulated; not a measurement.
{"formula": "RbSmS2", "space_group": "R-3m", "property": "Seebeck coefficient against doping and temperature", "of": {"carriers": "holes"}, "method": {"name": "Boltzmann equation at a constant relaxation time, on HSE06's bands without spin–orbit coupling, as our own script fitted them to its levels and r²SCAN's", "program": "Our DFT code and BoltzTraP2 26.3.1", "known_error": "In our only tests with gaps over 1 eV in r²SCAN, on three oxides and TiCoSb, whose gaps reach 2.2 eV, it fell short of all 14 measured coefficients, typically by a third. Those tests were with spin–orbit coupling."}, "notes": ["BoltzTraP2 interpolated the bands from 278 k-points that symmetry leaves distinct, and misses further points near the edges by about 2 meV.", "Each mass is that of one parabolic band with as many holes and the same conductivity or Seebeck coefficient.", "The values without an axis are for grains of all orientations side by side.", "While one sign of carrier conducts, the coefficient depends on how the relaxation time changes with energy, and not on its length. The second set of values has scattering in proportion to the density of states, which in doped crystals missed measurements by more, nearly always falling short, and sometimes had the wrong sign.", "Doping only moves the Fermi level in the static crystal's bands, which is crude at 10²¹ per cm³. Phonon drag and polarons are left out, and whether the crystal can be so doped or so heated isn't calculated.", "The remaining notes are on the crystal's structure and ground state.", "Sm is calculated as trivalent, with its 4f electrons held in the core, so their moment and levels are left out. Its PAW file is pslibrary's, regenerated with an added f projector that was set by agreement with VASP.", "Sm's empty 4f level may really lie below the conduction band, and narrow the gap.", "The gap in r²SCAN+rVV10 is usually too narrow, unless a real 4f level lies inside it."], "caution": "Some of these results are doubtful; see the notes after them.", "structure": {"cell": {"a": 4.132, "c": 22.868}, "sites": [["Rb", "3a", 0, 0, 0], ["Sm", "3b", 0, 0, 0.5], ["S", "6c", 0, 0, 0.2326]], "relaxed_in": "r²SCAN+rVV10", "starting_structure": "a measured one from the Crystallography Open Database"}, "values": {"net_doping_per_cm3": [1e+18, 1e+19, 1e+20, 1e+21], "seebeck_coefficient_microvolt_per_K": {"300 K": [564, 368, 182, 46], "600 K": [662, 464, 271, 115], "900 K": [735, 537, 342, 173]}, "seebeck_coefficient_with_scattering_by_density_of_states_microvolt_per_K": {"300 K": [500, 305, 127, -2], "600 K": [593, 396, 203, 35], "900 K": [653, 455, 259, 82]}, "seebeck_coefficient_by_axis_microvolt_per_K": {"a": {"300 K": [567, 370, 184, 43], "600 K": [661, 463, 269, 108], "900 K": [731, 533, 338, 168]}, "c": {"300 K": [532, 335, 148, 127], "600 K": [676, 479, 294, 194], "900 K": [781, 583, 390, 223]}}, "conductivity_over_relaxation_time_1e18_per_ohm_m_s": {"300 K": [0.033, 0.33, 3.2, 22], "600 K": [0.026, 0.26, 2.5, 18], "900 K": [0.02, 0.2, 1.9, 16]}, "conductivity_over_relaxation_time_by_axis_1e18_per_ohm_m_s": {"a": {"300 K": [0.045, 0.45, 4.4, 31], "600 K": [0.036, 0.36, 3.5, 26], "900 K": [0.028, 0.28, 2.7, 22]}, "c": {"300 K": [0.0077, 0.076, 0.66, 3.0], "600 K": [0.0053, 0.053, 0.5, 4.3], "900 K": [0.0048, 0.048, 0.47, 4.6]}}, "fermi_level_below_the_valence_band_top_eV": {"300 K": [-0.1, -0.04, 0.03, 0.17], "600 K": [-0.27, -0.15, -0.03, 0.14], "900 K": [-0.47, -0.29, -0.11, 0.1]}, "conductivity_mass_in_electron_masses": {"300 K": [0.86, 0.86, 0.89, 1.3], "600 K": [1.1, 1.1, 1.1, 1.5], "900 K": [1.4, 1.4, 1.4, 1.8]}, "seebeck_mass_in_electron_masses": {"300 K": [1.7, 1.7, 1.8, 1.6], "600 K": [1.8, 1.8, 1.9, 2.1], "900 K": [2.2, 2.2, 2.2, 2.5]}, "highest_power_factor_over_relaxation_time_1e10_W_per_m_K2_s": {"300 K": 11, "600 K": 25, "900 K": 48}, "doping_at_that_power_factor_per_cm3": {"300 K": 2e+20, "600 K": 5e+20, "900 K": 1e+21}, "seebeck_coefficient_at_that_power_factor_microvolt_per_K": {"300 K": 144, "600 K": 149, "900 K": 173}, "gap_of_these_bands_eV": 3.14}, "ground_state": {"method": "r²SCAN+rVV10", "program": "our DFT code", "energy_above_hull_meV_per_atom": 0, "magnetic_order_without_4f_moments": "none"}, "notes_on_the_results": {"notes": ["The bands are r²SCAN's, corrected by a fit to HSE06's own levels at 56 k-points. Near the edges the fit misses a point that is left out of it by about 1 meV, on average.", "The bands have a gap of 3.14 eV, against a gap of 2.58 eV in r²SCAN. The 4f electrons of Sm are held in the core. That leaves out their moments, which would scatter the carriers, and their levels, which may lie in the gap and trap them.", "Within 0.3 eV of their top, the valence bands have maxima at Γ (one valley, shared by 2 bands) and at Γ (one valley, 0.24 eV lower).", "These bands leave out spin–orbit coupling, which our DFT code can't give with the PAW files that we made to hold 4f in the core. It would change the coefficient wherever it splits or moves a band's edge, and may well split the holes', which several bands share. In VASP's r²SCAN, the bands have a gap of 2.54 eV with it, and a gap of 2.59 eV without.", "The highest power factor is sought among the dopings of 10¹⁷ to 10²¹ per cm³ that give the coefficient the carriers' own sign, and leave the Fermi level within 0.5 eV of the gap. At 900 K it is still rising at one of those limits."]}, "run_times": {"this_property": ["Our DFT code, r²SCAN single point, 2 runs (4 atoms): 6 s (100 k-points) and 12 s (392 k-points) on 4 vCPUs (Intel Xeon).", "Our DFT code, r²SCAN single point with band energies, 6 runs (4 atoms, 100 k-points): from 7 s (bands at 8 k-points) to 15 s (bands at 149 k-points) on 4 vCPUs, summing to 54 s.", "Gaussian-process model of a hybrid's correction to the bands, 3 runs: 1 to 2 s each on 4 vCPUs (Intel Xeon), summing to 4 s.", "Our DFT code, HSE06 single point with band energies, 2 runs (4 atoms, 49 k-points, light settings): 59 s (bands at 20 k-points) and 86 s (bands at 28 k-points) on 16 vCPUs (AMD EPYC).", "BoltzTraP2, band interpolation and Boltzmann transport (4 atoms, 4 bands, 278 irreducible k-points): 5 s on 4 vCPUs (Intel Xeon).", "BoltzTraP2, band interpolation and search for valleys (4 atoms, 4 bands, 278 irreducible k-points): 4 s on 4 vCPUs (Intel Xeon).", "Together these used 44 vCPU-minutes."]}}